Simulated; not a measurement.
{"material": "P6₃/mmc V₂AlC(0001) on P6/mmm NbB₂(10-11)", "family": "joints between two conductors", "design": {"substrate": "NbB2", "film": "V2AlC", "fit": 1}, "method": "One abrupt interface between two stoichiometric slabs in vacuum, at 0 K, with the film strained to the substrate. Indices are on the axes of each space group's standard setting. Each crystal was relaxed beforehand in r²SCAN+rVV10 in VASP. The learned potential PET-MAD ranked its faces and endings, and with D3 chose the arrangement, and but for magnetic metals and some other magnets set the film's thinning and inner displacements and each slab's far face, which DFT holds as they are. r²SCAN+rVV10 in our DFT code (PAW, 480 eV, dipole correction) relaxed up to 6 Å on each side of the interface, and the same atoms of each slab alone, for up to three pairs of endings. The values are those of the pair with the highest work of separation less the cost of its two cuts, which is the potential's less what the bare slabs gain in DFT.", "check_against_measurements": {"summary": "The works were compared with published values for 30 pairs. The 6 pairs of solid elements, whose values rest on estimated surface energies, were 0.27 J/m² off (root mean square), but the 24 of a metal on a carbide, nitride or boride, mostly measured as liquid drops and then raised by 28% (the median by which the solid metals' calculated surface energies exceed their liquids' measured surface tensions), were 1.3 J/m² too high on average, and their differences hardly beat predicting none (1.15 against 1.26 J/m²). The work functions of 41 faces, nearly all of elements, were 0.31 eV off, and 0.11 eV too low on average. Works between other compounds, and the distance, are unchecked. About a fifth of the library was added after this comparison: most of its magnets, ordered alloys and semimetals, every crystal of over 24 atoms, and those with Pr, Nd or a noble gas.", "properties": {"work of separation": {"bar": "missed, with an error in a change of 1.18 J/m², against a bar of 0.45 and 1.44 for predicting no change", "least_change_taken_as_resolved": "1.45 J/m²"}, "contact potential": {"bar": "missed, with an error in a change of 0.41 eV, against a bar of 0.30 and 0.82 for predicting no change", "least_change_taken_as_resolved": "0.45 eV"}}}, "warnings": ["Nothing tests how far the two crystals would react in time, or whether this interface could be grown. Other faces, endings or oxygen contents can give very different values."], "substrate": {"formula": "NbB2", "space_group": "P6/mmm", "lattice_lengths_A": [3.098, 3.098, 3.32], "face": "(10-11)", "cells_in_the_ending": 1, "outer_planes_before_relaxing": "B, Nb at 0.3 Å, B at 0.7 Å, B at 2.1 Å", "on_the_relaxed_bare_face": "each element's outermost atom lies at a depth of 0.0 Å for B and 0.4 Å for Nb", "bare_work_function_eV": 4.42}, "film": {"formula": "V2AlC", "space_group": "P6_3/mmc", "lattice_lengths_A": [2.88, 2.88, 13.097], "face": "(0001)", "cells_in_the_ending": 1, "outer_planes_before_relaxing": "V, C at 1.1 Å, V at 2.3 Å", "on_the_relaxed_bare_face": "each element's outermost atom lies at a depth of 0.0 Å for V, 1.0 Å for C and 4.3 Å for Al", "note": "The lattice lengths are the unstrained crystal's, and the bare levels the strained film's.", "bare_work_function_eV": 4.85}, "fit": "9 cells of V₂AlC(0001) on 5 of NbB₂(10-11), with [2-1-10] along [10-1-2], in 66.1 Å² and 162 atoms; the film is strained by +3.5% and −1.2% in the plane and −0.7% along its normal", "values": {"work_of_separation_J_per_m2": 4.59, "shortest_distance_across_A": 2.16, "contact_potential_eV": 0.43}, "standard_errors": {}, "definitions": {"work_of_separation_J_per_m2": "The energy to part the interface into two relaxed slabs, with the film still strained.", "shortest_distance_across_A": "The shortest distance between an atom of the substrate and one of the film.", "contact_potential_eV": "The film's work function less the substrate's, on the bare faces that join."}, "search": ["the learned potential PET-MAD, with D3's dispersion, relaxed 32 placings of 2 pairs of endings, and has a work of separation of 5.30 J/m² for this one", "NbB₂ ends, before relaxing and in one cell of its face, in B, Nb at 0.3 Å, B at 0.7 Å, B at 2.1 Å", "V₂AlC ends, before relaxing and in one cell of its face, in V, C at 1.1 Å, V at 2.3 Å"], "other_endings": [], "bonding": "shortest distance across 2.16 Å (V–B, the film's atom first); contacts within 1.17 times their covalent radii and 0.7 Å of both atoms' shortest: V–B 25.7 per nm² at 2.16–2.71 Å, V–Nb 10.6 per nm² at 2.59–2.90 Å", "structure": {"cell_A": [[0.0, 8.537, 0.0], [-7.746, -4.268, 0.0], [0.0, 0.0, 38.4]], "symbols": "B Nb B B Nb B B Nb B B Nb B B Nb B B Nb B B Nb B B Nb B B Nb B B Nb B B Nb B B Nb B B Nb B B Nb B B Nb B B Nb B B Nb B B Nb B B Nb B B Nb B B Nb B B Nb B B Nb B B Nb B B Nb B B Nb B B Nb B B Nb B B Nb B B Nb B Al V C V Al V C V Al V C V Al V C V Al V C V Al V C V Al V C V Al V C V Al V C V Al V C V Al V C V Al V C V Al V C V Al V C V Al V C V Al V C V Al V C V Al V C V", "substrate_atoms": 90, "positions_from_the_learned_potential_A": [[-6.19, 1.91, 7.26], [-4.65, 0.12, 7.65], [-4.65, 2.54, 7.67], [-4.65, 3.64, 9.29], [-6.2, 1.81, 9.66], [-6.2, 4.22, 9.98], [-4.65, 1.08, 11.38], [-4.65, 3.49, 11.73], [-6.2, 1.62, 12.08], [-6.2, 2.75, 13.47], [-4.65, 0.89, 13.81], [-4.65, 3.3, 14.16], [-6.2, 0.14, 15.55], [-6.19, 2.56, 15.92], [-4.65, 0.71, 16.24], [-4.65, 1.83, 17.71], [-6.18, -0.01, 17.91], [-6.1, 2.42, 18.38], [-3.1, 1.91, 7.26], [-1.55, 0.12, 7.65], [-1.55, 2.54, 7.67], [-1.55, 3.64, 9.29], [-3.1, 1.81, 9.66], [-3.1, 4.22, 9.98], [-1.55, 1.08, 11.38], [-1.55, 3.49, 11.73], [-3.1, 1.62, 12.08], [-3.1, 2.75, 13.47], [-1.55, 0.89, 13.81], [-1.54, 3.29, 14.17], [-3.1, 0.14, 15.55], [-3.11, 2.56, 15.91], [-1.57, 0.72, 16.25], [-1.6, 1.86, 17.71], [-3.12, 0.0, 17.9], [-3.18, 2.43, 18.34], [-4.65, -2.35, 7.26], [-3.1, 4.39, 7.65], [-3.1, 6.81, 7.67], [-3.1, -0.63, 9.29], [-4.65, -2.46, 9.66], [-4.65, -0.05, 9.98], [-3.1, 5.35, 11.38], [-3.1, -0.78, 11.73], [-4.65, 5.89, 12.08], [-4.65, -1.52, 13.47], [-3.09, 5.15, 13.81], [-3.09, -0.97, 14.17], [-4.65, 4.43, 15.54], [-4.65, -1.71, 15.84], [-3.07, 4.99, 16.23], [-3.06, 6.09, 18.06], [-4.64, 4.37, 17.85], [-4.65, -1.82, 18.09], [-7.74, -2.35, 7.26], [-6.19, 4.39, 7.65], [-6.2, -1.72, 7.67], [-6.2, -0.63, 9.29], [-7.74, -2.46, 9.66], [-7.75, -0.05, 9.98], [-6.2, -3.19, 11.38], [-6.2, -0.78, 11.73], [-7.75, -2.64, 12.08], [-0.0, 2.75, 13.47], [-6.2, -3.38, 13.81], [-6.2, -0.97, 14.17], [-0.01, 0.15, 15.55], [-7.75, -1.72, 15.93], [-6.22, 4.99, 16.24], [-6.24, -2.45, 17.91], [-0.05, -0.02, 17.88], [-0.08, 2.37, 18.49], [-1.55, 6.18, 7.26], [-7.74, 0.12, 7.65], [-7.74, 2.54, 7.67], [-7.74, 3.64, 9.29], [-1.55, 6.07, 9.66], [-1.55, -0.05, 9.98], [-0.0, 5.35, 11.38], [-7.74, 3.49, 11.73], [-1.55, 5.89, 12.08], [-1.55, 7.02, 13.47], [-0.0, 5.16, 13.81], [-0.01, 7.56, 14.18], [-1.54, 4.42, 15.55], [-1.55, 6.81, 15.93], [-7.73, 0.72, 16.25], [-7.7, 1.85, 17.72], [-1.51, 4.26, 17.88], [-1.48, 6.65, 18.47], [-0.36, 7.94, 31.14], [-7.24, 2.25, 28.94], [-1.21, 6.52, 27.83], [-0.35, 7.94, 26.71], [-7.21, 2.24, 24.57], [-0.32, 7.94, 22.44], [-1.22, 6.51, 21.41], [-7.34, 2.2, 20.1], [-0.36, 2.25, 31.14], [-7.24, -3.44, 28.94], [-1.21, 0.83, 27.83], [-0.35, 2.25, 26.71], [-7.21, -3.45, 24.57], [-0.36, 2.25, 22.45], [-1.16, 0.82, 21.33], [-7.17, -3.39, 20.25], [-0.36, 5.09, 31.14], [-7.24, -0.6, 28.94], [-1.21, 3.67, 27.83], [-0.35, 5.09, 26.71], [-7.21, -0.6, 24.57], [-0.35, 5.1, 22.44], [-1.26, 3.69, 21.34], [-7.3, -0.63, 20.3], [-5.53, 5.09, 31.14], [-4.66, 3.67, 28.94], [-6.38, 3.67, 27.83], [-5.51, 5.09, 26.71], [-4.63, 3.67, 24.57], [-5.5, 5.1, 22.44], [-6.4, 3.65, 21.31], [-4.7, 3.56, 20.29], [-5.53, -0.6, 31.14], [-4.66, -2.02, 28.94], [-6.38, -2.02, 27.83], [-5.51, -0.6, 26.71], [-4.63, -2.02, 24.57], [-5.49, -0.57, 22.41], [-6.34, -1.99, 21.35], [-4.64, -1.98, 20.14], [-5.53, 2.25, 31.14], [-4.66, 0.82, 28.94], [-6.38, 0.83, 27.83], [-5.51, 2.25, 26.71], [-4.63, 0.82, 24.57], [-5.53, 2.23, 22.42], [-6.39, 0.84, 21.31], [-4.65, 0.93, 20.14], [-2.95, 6.52, 31.14], [-2.08, 5.09, 28.94], [-3.79, 5.09, 27.83], [-2.93, 6.52, 26.71], [-2.05, 5.09, 24.57], [-2.97, 6.52, 22.44], [-3.84, 5.07, 21.32], [-2.16, 5.17, 20.26], [-2.95, 0.83, 31.14], [-2.08, -0.6, 28.94], [-3.79, -0.6, 27.83], [-2.93, 0.82, 26.71], [-2.05, -0.6, 24.57], [-2.92, 0.83, 22.4], [-3.8, -0.57, 21.29], [-2.01, -0.63, 20.29], [-2.95, 3.67, 31.14], [-2.08, 2.25, 28.94], [-3.79, 2.25, 27.83], [-2.93, 3.67, 26.71], [-2.05, 2.24, 24.57], [-2.92, 3.65, 22.42], [-3.75, 2.22, 21.33], [-1.95, 2.21, 20.09]], "relaxed_positions_A": [[-6.19, 1.91, 7.26], [-4.65, 0.12, 7.65], [-4.65, 2.54, 7.67], [-4.65, 3.64, 9.29], [-6.2, 1.81, 9.66], [-6.2, 4.22, 9.98], [-4.65, 1.08, 11.38], [-4.65, 3.49, 11.73], [-6.2, 1.62, 12.08], [-6.2, 2.75, 13.47], [-4.65, 0.9, 13.81], [-4.65, 3.32, 14.17], [-6.2, 0.2, 15.56], [-6.19, 2.61, 15.94], [-4.65, 0.77, 16.25], [-4.64, 1.9, 17.71], [-6.18, 0.06, 17.92], [-6.1, 2.51, 18.41], [-3.1, 1.91, 7.26], [-1.55, 0.12, 7.65], [-1.55, 2.54, 7.67], [-1.55, 3.64, 9.29], [-3.1, 1.81, 9.66], [-3.1, 4.22, 9.98], [-1.55, 1.08, 11.38], [-1.55, 3.49, 11.73], [-3.1, 1.62, 12.08], [-3.1, 2.75, 13.47], [-1.55, 0.92, 13.81], [-1.54, 3.31, 14.18], [-3.1, 0.18, 15.56], [-3.11, 2.61, 15.92], [-1.57, 0.78, 16.27], [-1.59, 1.94, 17.73], [-3.12, 0.08, 17.91], [-3.17, 2.51, 18.37], [-4.65, -2.35, 7.26], [-3.1, 4.39, 7.65], [-3.1, 6.81, 7.67], [-3.1, -0.63, 9.29], [-4.65, -2.46, 9.66], [-4.65, -0.05, 9.98], [-3.1, 5.35, 11.38], [-3.1, -0.78, 11.73], [-4.65, 5.89, 12.08], [-4.65, -1.52, 13.47], [-3.09, 5.17, 13.8], [-3.1, -0.96, 14.17], [-4.65, 4.48, 15.55], [-4.65, -1.65, 15.85], [-3.08, 5.03, 16.2], [-3.09, 6.29, 18.71], [-4.61, 4.44, 17.88], [-4.63, -1.74, 18.14], [-7.74, -2.35, 7.26], [-6.19, 4.39, 7.65], [-6.2, -1.72, 7.67], [-6.2, -0.63, 9.29], [-7.74, -2.46, 9.66], [-7.75, -0.05, 9.98], [-6.2, -3.19, 11.38], [-6.2, -0.78, 11.73], [-7.75, -2.64, 12.08], [0.0, 2.75, 13.47], [-6.2, -3.36, 13.8], [-6.2, -0.96, 14.18], [-0.01, 0.21, 15.55], [-7.74, -1.68, 15.95], [-6.21, 5.05, 16.27], [-6.22, -2.38, 17.88], [-0.05, 0.05, 17.89], [-0.06, 2.44, 18.5], [-1.55, 6.18, 7.26], [-7.74, 0.12, 7.65], [-7.74, 2.54, 7.67], [-7.74, 3.64, 9.29], [-1.55, 6.07, 9.66], [-1.55, -0.05, 9.98], [0.0, 5.35, 11.38], [-7.74, 3.49, 11.73], [-1.55, 5.89, 12.08], [-1.55, 7.02, 13.47], [0.0, 5.17, 13.82], [-0.01, 7.58, 14.2], [-1.54, 4.47, 15.55], [-1.55, 6.87, 15.9], [-7.73, 0.78, 16.27], [-7.71, 1.94, 17.74], [-1.53, 4.36, 17.91], [-1.46, 6.73, 18.47], [-0.38, 7.9, 31.19], [-7.26, 2.21, 28.99], [-1.23, 6.48, 27.88], [-0.37, 7.9, 26.77], [-7.23, 2.21, 24.63], [-0.36, 7.89, 22.46], [-1.27, 6.46, 21.43], [-7.36, 2.16, 20.13], [-0.38, 2.21, 31.19], [-7.26, -3.48, 28.99], [-1.23, 0.79, 27.88], [-0.37, 2.21, 26.77], [-7.23, -3.49, 24.63], [-0.39, 2.2, 22.5], [-1.19, 0.78, 21.35], [-7.19, -3.43, 20.29], [-0.38, 5.05, 31.19], [-7.26, -0.64, 28.99], [-1.23, 3.63, 27.88], [-0.37, 5.05, 26.77], [-7.23, -0.64, 24.63], [-0.38, 5.06, 22.49], [-1.27, 3.62, 21.4], [-7.33, -0.63, 20.35], [-5.55, 5.05, 31.19], [-4.68, 3.63, 28.99], [-6.39, 3.63, 27.88], [-5.53, 5.05, 26.77], [-4.65, 3.63, 24.63], [-5.55, 5.04, 22.49], [-6.43, 3.61, 21.36], [-4.73, 3.52, 20.31], [-5.55, -0.64, 31.19], [-4.68, -2.06, 28.99], [-6.39, -2.06, 27.88], [-5.53, -0.64, 26.77], [-4.65, -2.06, 24.63], [-5.53, -0.62, 22.48], [-6.39, -2.03, 21.4], [-4.67, -2.06, 20.28], [-5.55, 2.21, 31.19], [-4.68, 0.78, 28.99], [-6.39, 0.79, 27.88], [-5.53, 2.21, 26.77], [-4.65, 0.78, 24.63], [-5.57, 2.19, 22.48], [-6.42, 0.81, 21.36], [-4.69, 0.85, 20.22], [-2.96, 6.48, 31.19], [-2.1, 5.05, 28.99], [-3.81, 5.05, 27.88], [-2.95, 6.48, 26.77], [-2.07, 5.05, 24.63], [-3.0, 6.48, 22.52], [-3.87, 5.02, 21.41], [-2.19, 5.1, 20.34], [-2.96, 0.79, 31.19], [-2.1, -0.64, 28.99], [-3.81, -0.64, 27.88], [-2.95, 0.78, 26.77], [-2.07, -0.64, 24.63], [-2.93, 0.78, 22.45], [-3.84, -0.62, 21.36], [-2.1, -0.68, 20.31], [-2.96, 3.63, 31.19], [-2.1, 2.21, 28.99], [-3.81, 2.21, 27.88], [-2.95, 3.63, 26.77], [-2.07, 2.21, 24.63], [-2.96, 3.6, 22.47], [-3.78, 2.18, 21.37], [-1.98, 2.17, 20.14]], "largest_force_eV_per_A": 0.05}, "run_times": ["structure search with the learned potential PET-MAD and D3 (162 atoms): 217 s on 16 vCPUs (AMD EPYC).", "r²SCAN+rVV10 relaxation of a slab in our DFT code, 3 runs (72 to 162 atoms): 38 to 289 s each on 16 vCPUs (Intel Xeon).", "r²SCAN+rVV10 single point of a slab in our DFT code, 3 runs (72 to 162 atoms): 24 to 203 s each on 16 vCPUs (AMD EPYC, Intel Xeon)."]}